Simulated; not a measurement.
{"formula": "SmScO3", "space_group": "Pnma", "property": "relaxed structure and ground state", "method": {"name": "r²SCAN", "program": "our DFT code", "in_general": "The crystal is relaxed with density functional theory in our DFT code, a plane-wave PAW code, using r²SCAN, a meta-GGA functional, with spin. DFT starts from a learned potential's guess (PET-MAD or PET-OMat) where that lies near the starting structure, and from the starting structure too where the guess goes far. A few collinear magnetic orders are tried wherever a moment survives, and the relaxation keeps the starting symmetry unless such an order lowers it. All this is at 0 K, for perfectly ordered crystals, without zero-point energy, spin–orbit coupling, a Hubbard U or long-range dispersion forces.", "caveats": ["Sm's empty 4f level may really lie below the conduction band, and narrow the gap.", "Holding 4f in the core leaves false steps in formation energy. Beyond La's own error against measurement, our sesquioxides in plain r²SCAN are bound too weakly by 0.4 eV for each Pr, 0.25 for Nd and 0.1 for Sm, and too strongly by up to 0.1 for Tb to Er and 0.2 for Tm.", "The steps are smaller in alloys. The energy above competing phases mostly cancels these steps. A frozen 4f shell overstates the lanthanides' contraction. In our r²SCAN tests against measured cells, insulators' volumes were typically 2% too large with Pr or Nd and 1 to 2% too small with Dy to Tm, against 0.5% too large with Y, La or Lu.", "Our PAW files hold the 4f electrons of Sm in the core, as those of a trivalent ion, so its 4f moments and levels are left out unless a method treats that shell by name."]}, "notes": ["Sm is calculated as trivalent, with its 4f electrons held in the core, so their moment and levels are left out. Its PAW file is pslibrary's, regenerated by Quantum ESPRESSO 7.5's atomic code with an added f projector that was set by agreement with VASP.", "Holding 4f in the core leaves false steps in formation energy. Beyond La's own error against measurement, our sesquioxides in plain r²SCAN are bound too weakly by 0.4 eV for each Pr, 0.25 for Nd and 0.1 for Sm, and too strongly by up to 0.1 for Tb to Er and 0.2 for Tm. Gd's and Lu's, with 4f in the valence, are 0.15 and 0.2 too weak on that scale. The steps are smaller in alloys. The energy above competing phases mostly cancels these steps. A frozen 4f shell overstates the lanthanides' contraction. In our r²SCAN tests against measured cells, insulators' volumes were typically 2% too large with Pr or Nd and 1 to 2% too small with Dy to Tm, against 0.5% too large with Y, La or Lu. Sm's empty 4f level may really lie below the conduction band, and narrow the gap."], "values": {"volume_Å3_per_atom": 12.68, "density_g_per_cm3": 6.37, "band_gap_eV": 4.99, "least_direct_gap_eV": 4.99, "magnetic_order_without_4f_moments": "none"}, "structure": {"cell": {"a": 5.774, "b": 7.966, "c": 5.513}, "sites": [["Sm", "4c", 0.0603, 0.25, 0.4825], ["Sc", "4a", 0, 0, 0], ["O", "4c", 0.4542, 0.25, 0.6167], ["O", "8d", 0.1971, 0.5612, 0.6952]], "relaxed_in": "r²SCAN", "starting_structure": "a measured one from the Crystallography Open Database", "before_relaxation": {"space_group": "Pnma", "cell": {"a": 5.762, "b": 7.967, "c": 5.534}, "sites": [["Sm", "4c", 0.0569, 0.25, 0.4854], ["Sc", "4a", 0, 0, 0], ["O", "4c", 0.4512, 0.25, 0.6118], ["O", "8d", 0.1944, 0.5606, 0.6986]]}}, "measured": ["Measured at an unlisted temperature: a = 5.762 Å, b = 7.967 Å and c = 5.534 Å (Liferovich and Mitchell, Journal of Solid State Chemistry 177, 2188, 2004; COD 1532830). The relaxed volume is 0.2% smaller. In the measured cell, the relaxed fractional coordinates put every atom within 0.04 Å of its measured place."], "notes_on_the_results": {"notes": ["Relaxed SmScO₃: space group Pnma, 20 atoms in the primitive cell, 12.68 Å³ per atom, 6.37 g/cm³", "Neighbours: Sm has 8 O at 2.29 to 2.85 Å [1 more O at 3.36 Å]. Sc has 6 O (2 at 2.09 and 4 at 2.11 Å) [ScO₆ octahedron]. O1 has 2 Sc at 2.11 Å and 2 Sm at 2.29 and 2.39 Å. O2 has 2 Sc at 2.09 and 2.11 Å (144° apart) and 3 Sm (1 at 2.33, 1 at 2.60 and 1 at 2.85 Å). The shortest Sm–Sc distance is 3.23 Å, Sm–Sm 3.86 Å and Sc–Sc 3.98 Å.", "Formation energy: −3.825 eV per atom, from rhombohedral Sm (space group R-3m), hcp Sc (space group P6_3/mmc, ferromagnetic in r²SCAN, unlike the real metal; the moments lower it by about 40 meV per atom) and O₂ molecules.", "Magnetism: no moments survive from a start with parallel spins. Sm's 4f moment is left out, since its 4f electrons are held in the core.", "Band gap (r²SCAN): 4.99 eV, direct, at Γ."]}, "run_times": {"this_calculation": ["Our DFT code, r²SCAN single point, 2 runs (20 atoms): 11 s (36 k-points, spin-polarised) and 26 s (150 k-points) on 4 vCPUs (Intel Xeon).", "Our DFT code, r²SCAN relaxation (20 atoms, 36 k-points, 5 steps): 10 s on 4 vCPUs (AMD EPYC 9R45).", "Our DFT code, r²SCAN single point with band energies (20 atoms, 36 k-points, bands at 74 k-points): 23 s on 4 vCPUs (Intel Xeon 6975P-C).", "Our DFT code, r²SCAN single point with band energies (20 atoms, 36 k-points, bands at 6 k-points): 9 s on 16 vCPUs (Intel Xeon).", "Together these used 7.1 vCPU-minutes."]}}